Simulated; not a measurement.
{"formula": "YNi2Sn2", "space_group": "I4/mmm", "property": "plasma frequency and Fermi velocity", "method": {"name": "r²SCAN", "program": "The DFT code and BoltzTraP2 26.3.1", "known_error": "In our tests on 28 metals, its plasma frequencies missed the measured ones by 13% in the median and were mostly too high, most of all in the magnets Fe and FeSn, at 1.7 and 2.6 times the measured."}, "notes": ["BoltzTraP2 interpolated the bands from 180 irreducible k-points. The sums over the Fermi surface are at 300 K, without spin–orbit coupling. The plasma frequency is Drude's, unscreened. All electrons are taken to have one mean free path λ, which isn't calculated. Correlations that make electrons heavier are left out."], "structure": {"cell": {"a": 4.339, "c": 10.383}, "sites": [["Y", "2a", 0, 0, 0], ["Ni", "4d", 0, 0.5, 0.25], ["Sn", "4e", 0, 0, 0.3648]], "relaxed_in": "r²SCAN", "starting_structure": "a calculated one from the Open Quantum Materials Database"}, "values": {"plasma_frequency_eV": 4.85, "rms_fermi_velocity_1e5_m_per_s": 5.29, "resistivity_times_mean_free_path_1e-16_ohm_m2": 12.2, "lowest_plasma_frequency_eV": 4.56, "highest_plasma_frequency_eV": 5.39, "resistivity_times_mean_free_path_along_best_axis_1e-16_ohm_m2": 10.6, "resistivity_times_mean_free_path_along_worst_axis_1e-16_ohm_m2": 13.1}, "ground_state": {"method": "r²SCAN", "program": "dft", "energy_above_hull_meV_per_atom": 77, "magnetic_order": "none"}, "notes_on_the_results": {"notes": ["The plasma frequency is 4.56 eV in the ab plane and 5.39 along c, with a root mean square of 4.85. On their own k-mesh, these sums have 0.63 states per eV and atom at the Fermi level.", "The resistivity times λ is 13.1 × 10⁻¹⁶ Ω m² in the ab plane and 10.6 along c, with a harmonic mean of 12.2.", "The remaining notes are on the crystal's structure and ground state.", "Another structure of this formula, one built by analogy in space group P4/nmm, lies 63 meV per atom below the crystal."]}, "run_times": {"this_property": ["r²SCAN single point with band energies, 3 runs (5 atoms, 512 k-points): from 12 s (bands at 89 k-points) to 42 s (bands at 320 k-points) on 4 vCPUs (Intel Xeon), summing to 69 s.", "BoltzTraP2, band interpolation and Boltzmann transport, 2 runs (5 atoms, 4 bands): 12 s (180 irreducible k-points) and 14 s (89 irreducible k-points) on 4 vCPUs (AMD EPYC).", "Together these used 6.3 vCPU-minutes."]}}